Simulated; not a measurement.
{"formula": "SrZrN2", "space_group": "R-3m", "property": "surface energy and band edges", "of": {"face": "(1 0 -1 1)", "termination": "half a plane of Sr, with N at 0.67 Å beneath it as cut"}, "method": {"name": "r²SCAN on a slab, with HSE06 for the band edges that are marked so", "program": "dft", "known_error": "In our tests on ten faces, ionisation energies were on average 0.4 eV off in HSE06 and 0.8 in r²SCAN, and up to 1.1 and 1.7 too low (MgO), and seven faces' affinities 0.3 and 0.4 eV off on average, and up to 0.9 and 1.2; the surface energy is untested."}, "notes": ["The cut leaves half of one plane on each side, and a face that ends in a whole plane can have very different values.", "The cut breaks 14.8 Sr–N (2.63 Å) and 9.9 Zr–N (2.28 Å) bonds per nm², for the two new faces together.", "The slab is bare and stoichiometric. A learned potential (PET-OMat) chose its cut and starting positions, from which r²SCAN relaxed it, with its middle held. A reconstruction may have been missed."], "structure": {"cell": {"a": 3.373, "c": 17.751}, "sites": [["Sr", "3a", 0, 0, 0], ["Zr", "3b", 0, 0, 0.5], ["N", "6c", 0, 0, 0.2335]], "relaxed_in": "r²SCAN", "starting_structure": "a calculated one from the Materials Project", "slab": {"atoms": 56, "thickness_A": 20.2, "surface_cell": {"a": 6.23, "b": 6.75, "gamma": 74.3}}}, "values": {"surface_energy_J_per_m2": 1.26, "ionisation_energy_eV": 2.25, "electron_affinity_eV": 1.62, "ionisation_energy_hse06_eV": 2.6, "electron_affinity_hse06_eV": 1.43, "gap_at_face_eV": 0.63, "tensile_surface_stress_averaged_over_directions_N_per_m": 1.3, "outer_atoms_move_out_from_slab_middle_A": {"Sr": 0.28}}, "ground_state": {"method": "r²SCAN", "program": "dft", "energy_above_hull_meV_per_atom": 0, "magnetic_order": "none"}, "notes_on_the_results": {"notes": ["The remaining notes are on the crystal's structure and ground state.", "At its size, the gap in r²SCAN is typically 20 to 40% too narrow, by our tests, and can be under half the real one."]}, "run_times": {"this_property": ["The learned potential PET-OMat, first guess at the structure, which DFT may not use (4 atoms): 10 s on 4 vCPUs (AMD EPYC).", "The learned potential PET-OMat, screening and relaxations of candidate slabs, 3 runs (at most 128 atoms): from 36 s (1 face) to 90 s (13 faces) on 16 vCPUs, summing to 2.8 min.", "r²SCAN relaxation in a fixed cell (24 atoms, 28 k-points, cell with vacuum, 5 steps): 31 s on 4 vCPUs (Intel Xeon 6975P-C).", "r²SCAN single point (24 atoms, 36 k-points, cell with vacuum): 15 s on 16 vCPUs (Intel Xeon).", "r²SCAN single point (4 atoms, 504 k-points): 6 s on 4 vCPUs (AMD EPYC 9R45).", "r²SCAN relaxation in a fixed cell, 5 runs (cell with vacuum): from 22 s (36 atoms, 28 k-points, 5 steps) to 1.9 min (40 atoms, 16 k-points, 13 steps) on 16 vCPUs (AMD EPYC), summing to 4.7 min.", "r²SCAN single point, 7 runs (cell with vacuum): from 14 s (40 atoms, 9 k-points) to 64 s (80 atoms, 20 k-points) on 16 vCPUs (AMD EPYC), summing to 3.7 min.", "r²SCAN single point, 3 runs: from 19 s (8 atoms, 300 k-points) to 20 s (8 atoms, 360 k-points) on 4 vCPUs (AMD EPYC), summing to 59 s.", "r²SCAN single point with band energies, 3 runs (cell with vacuum): from 33 s (36 atoms, 36 k-points, bands at 28 k-points) to 88 s (80 atoms, 20 k-points, bands at 17 k-points) on 16 vCPUs (AMD EPYC), summing to 2.8 min.", "r²SCAN single point with band energies, 2 runs (4 atoms, bands at 1 k-point): 5 s (256 k-points) and 6 s (432 k-points) on 4 vCPUs (AMD EPYC).", "HSE06 single point with band energies (4 atoms, 256 k-points, bands at 1 k-point): 7 s on 16 vCPUs (AMD EPYC).", "HSE06 single point, 3 runs (cell with vacuum): from 28 s (24 atoms, 15 k-points) to 1.9 min (56 atoms, 6 k-points) on 16 vCPUs (AMD EPYC), summing to 3.4 min.", "Together these used 4.8 vCPU-hours.", "These runs were for 3 cuts of its faces together."]}}